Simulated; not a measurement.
{"formula": "C13H14N2O", "space_group": "P-1", "property": "Bader charges", "method": {"name": "r²SCAN+rVV10, with Bader's analysis of the density", "program": "our DFT code", "known_error": "In our tests on over 100 crystals, our DFT code's and VASP's mean charges of an element differed by 0.01 e in the median, and by about 0.3 e at most, in perchlorates, where our DFT code's match a calculation with all the electrons."}, "notes": ["Sites are numbered by element in the order of the structure's list, and are given only where an element's atoms differ by 0.05 e or more.", "A Bader charge is not an oxidation state: in a salt it's usually smaller, and in an alloy it also counts how the atoms share the space.", "Our own script averages the atoms' charges, and gives any maximum of the density on a bond between two like atoms of a non-metal or metalloid to those atoms."], "caution": "The crystal's structure or ground state is in some doubt; see the notes after the results.", "structure": {"cell": {"a": 6.982, "b": 7.016, "c": 12.283, "alpha": 94.24, "beta": 103.53, "gamma": 115.16}, "sites": [["C", "2i", 0.0024, 0.0438, 0.1813], ["C", "2i", 0.0032, 0.2749, 0.9119], ["C", "2i", 0.0608, 0.4006, 0.2844], ["C", "2i", 0.1033, 0.4715, 0.6261], ["C", "2i", 0.1075, 0.9461, 0.1286], ["C", "2i", 0.1182, 0.2718, 0.2258], ["C", "2i", 0.1795, 0.921, 0.4422], ["C", "2i", 0.2101, 0.0854, 0.8094], ["C", "2i", 0.213, 0.4007, 0.9027], ["C", "2i", 0.2114, 0.6341, 0.3255], ["C", "2i", 0.2687, 0.4485, 0.5778], ["C", "2i", 0.3166, 0.3046, 0.8514], ["C", "2i", 0.3334, 0.0723, 0.1162], ["H", "2i", 0.0805, 0.6513, 0.0502], ["H", "2i", 0.0582, 0.98, 0.4148], ["H", "2i", 0.1938, 0.3622, 0.4891], ["H", "2i", 0.2224, 0.9308, 0.5346], ["H", "2i", 0.2794, 0.3576, 0.2127], ["H", "2i", 0.2894, 0.0115, 0.7681], ["H", "2i", 0.2943, 0.573, 0.9341], ["H", "2i", 0.3286, 1.0187, 0.4194], ["H", "2i", 0.3405, 0.357, 0.6257], ["H", "2i", 0.3377, 0.1969, 0.067], ["H", "2i", 0.3808, 0.967, 0.0715], ["H", "2i", 0.4012, 0.6071, 0.5825], ["H", "2i", 0.4603, 0.1502, 0.1987], ["H", "2i", 0.4801, 0.3991, 0.8433], ["O", "2i", 0.3945, 0.7474, 0.3164], ["N", "2i", 0.0955, 0.7032, 0.3823], ["N", "2i", 0.1292, 0.6512, 0.6816]], "relaxed_in": "r²SCAN+rVV10", "starting_structure": "a measured one from the Crystallography Open Database"}, "values": {"mean_charges_e": {"C": 0.23, "H": 0.06, "O": -1.23, "N": -1.28}, "charges_of_unlike_sites_e": {"C1": 0.0, "C2": -0.03, "C3": 0.38, "C4": 1.1, "C5": -0.01, "C6": -0.03, "C7": 0.33, "C8": -0.05, "C9": -0.05, "C10": 1.44, "C11": -0.03, "C12": -0.04, "C13": -0.03, "H1": 0.04, "H2": 0.05, "H3": 0.05, "H4": 0.08, "H5": 0.06, "H6": 0.12, "H7": 0.05, "H8": 0.07, "H9": 0.11, "H10": 0.03, "H11": 0.02, "H12": 0.05, "H13": 0.06, "H14": 0.05, "N1": -1.32, "N2": -1.25}, "mean_basin_volumes_Å3": {"C": 9.6, "H": 6.4, "O": 18.3, "N": 13.2}}, "ground_state": {"method": "r²SCAN+rVV10", "program": "our DFT code", "energy_above_hull_meV_per_atom": 156, "magnetic_order": "none"}, "notes_on_the_results": {"notes": ["The remaining notes are on the crystal's structure and ground state.", "Its volume ends 9% smaller than in the measured structure from which it began. The calculation leaves out thermal and zero-point expansion.", "In our tests on crystals of molecules, so narrow a gap in r²SCAN+rVV10 was typically 25 to 40% narrower than HSE06's, which may itself be too narrow."]}, "run_times": {"this_property": ["Our DFT code, r²SCAN+rVV10 single point with Bader charges (60 atoms, 90 k-points): 40 s on 16 vCPUs (AMD EPYC)."]}}